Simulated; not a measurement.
{"formula": "Ti5TaCo6", "space_group": "Immm", "property": "magnetocrystalline anisotropy and orbital moments", "method": {"name": "r²SCAN with spin–orbit coupling, in the projected form, by second variation, summed by tetrahedra, without the spins' canting", "program": "dft", "known_error": "On 20 ferromagnetic metals in our tests, given their measured structures and orders, it had the measured easy direction for 16 and the anisotropy constant within a factor of two for 10, but another order can reverse its sign. r²SCAN has no unique form for spins that can tilt. On 60 random magnets with small cells, in the DFT code but with smearing, older PAW data and coarser k-meshes, the spin–orbit part in its multicollinear form, which we trust less, differed from the projected form's by a median of 21%, and had the other sign for 6."}, "notes": ["These values belong to the calculated collinear order, which may well not be the real one, and another order would have others.", "The anisotropy field is 2K/M, the magnetic hardness is √(K/μ₀M²), and the bound on the energy product is for a coercivity as large as that field.", "With so heavy an element, second variation can be a third off a self-consistent result.", "The anisotropy is for 0 K, and includes the dipolar energy. We haven't tested the orbital moments against measurements.", "An element's sites are numbered as they come in the structure.", "The remaining notes are on the crystal's structure and ground state.", "r²SCAN puts the magnetic metals Cr, Fe and Co too low in energy beside many of their compounds, so one that has been made can seem unstable, most of all where that element is among its competing phases.", "r²SCAN can give a metal moments that are too large, or that the real one lacks, and can choose the wrong order."], "structure": {"cell": {"a": 4.244, "b": 6.01, "c": 12.728}, "sites": [["Ti", "2a", 0, 0, 0], ["Ti", "4i", 0, 0, 0.3326], ["Ti", "4j", 0.5, 0, 0.1671], ["Ta", "2d", 0.5, 0, 0.5], ["Co", "4h", 0, 0.2538, 0.5], ["Co", "8l", 0, 0.2483, 0.1674]], "relaxed_in": "r²SCAN", "starting_structure": "a guess, made by putting other elements into a known structure and scaling its cell"}, "values": {"anisotropy_constant_MJ_per_m3": 0.47, "anisotropy_energy_meV_per_magnetic_atom": 0.079, "easy_axis": "c", "hard_axis": "b", "direction_is_clear_of_the_k_point_error": true, "anisotropy_field_T": 2.6, "magnetic_hardness_parameter": 1.7, "bound_on_the_energy_product_kJ_per_m3": 41, "spin_magnetisation_T": 0.45, "orbital_moments_μB": {"spins along c": {"Ti1": -0.031, "Ti2": -0.018, "Ti3": 0.0, "Co1": 0.061, "Co2": 0.042}, "spins along a": {"Ti1": -0.029, "Ti2": -0.021, "Ti3": 0.003, "Co1": 0.042, "Co2": 0.052}}}, "ground_state": {"method": "r²SCAN", "program": "dft", "energy_above_hull_meV_per_atom": 9, "magnetic_order": "ferromagnetic"}, "notes_on_the_results": {"notes": ["Spin–orbit coupling is added to the collinear state by second variation. In r²SCAN the spin moments within atomic spheres are Ti1 −0.21, Ti2 −0.18, Ti3 −0.25, Co1 1.45, Co2 1.43 μB.", "The easiest direction is c. Spins along a cost 0.079 meV per magnetic atom more, and along b, the hardest, 0.097. The barrier between the first two is K = 0.47 MJ/m³, to within about 0.05 from the k-points and how they are summed.", "In meV per magnetic atom, the energy along a less that along c is made of +0.078 from spin–orbit coupling in second variation with smearing, +0.001 from removing the smearing and +0.000 from the dipolar fields between the atoms (without a sample's shape). Half the change in each element's spin–orbit energy is Ti −0.003, Ta +0.073, Co +0.003. That splits what two elements cause together equally between them, and would add up to the first part if second order were exact.", "Orbital moments are means over a site's atoms, projected on orthogonalised (Löwdin) atomic orbitals, in second variation, and positive where parallel to the atom's spin.", "The dipolar part is summed over the spin density of the run without spin–orbit coupling. It leaves out each atom's field on itself, taking an atom to be all the points that lie nearest to it.", "In its projected form, r²SCAN sees the spin density only along the direction that is being tested, so a tilt of the spins away from that direction has no exchange field. Symmetry lets the spins cant when they lie along some of these directions. The projected form leaves out the energy of that canting, which can exceed the whole anisotropy, and reverse its sign.", "The finest k-mesh has 1,944 points. The directions' energies are summed on it by tetrahedra, which have no smearing but converge more slowly with the k-mesh. The density, the spin and orbital moments and the elements' shares have a Gaussian smearing of 0.1 eV. The PAW data and the cutoff, of 561 eV, are the defaults of the DFT code."]}, "run_times": {"this_property": ["r²SCAN single point (12 atoms, 243 k-points, spin-polarised): 45 s on 8 vCPUs (Intel Xeon).", "NumPy and SciPy, dipolar sum over the spin density: 10 s on 8 vCPUs (Intel Xeon).", "r²SCAN single point with force-theorem magnetic anisotropy, continued from the converged state (12 atoms, 243 k-points, 1,944-point k-mesh for the non-self-consistent bands, spin-polarised): 8.9 min on 8 vCPUs (Intel Xeon).", "Together these used 79 vCPU-minutes."]}}